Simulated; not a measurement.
{"formula": "ErNiSb", "space_group": "F-43m", "property": "Seebeck coefficient against doping and temperature", "of": {"carriers": "holes"}, "method": {"name": "Boltzmann equation at a constant relaxation time, on HSE06's bands without spin–orbit coupling, as our own script fitted them to its levels and r²SCAN's", "program": "Our DFT code and BoltzTraP2 26.3.1", "known_error": "In our tests on 16 doped crystals with gaps under 1 eV in r²SCAN, it missed 66 measured coefficients by 20 μV/K in the median, and nine in ten by under 70. Those tests were with spin–orbit coupling."}, "notes": ["BoltzTraP2 interpolated the bands from 187 k-points that symmetry leaves distinct, and misses further points near the edges by about 2 meV.", "In an intermetallic compound of a transition metal, HSE06 can make the gap far too wide.", "The undoped values hang on the gap, and the coefficient above all on the assumption that electrons and holes have the same relaxation time. At 300 K they hold only for a perfect crystal, since a real one's defects can outnumber so few carriers.", "Each mass is that of one parabolic band with as many holes and the same conductivity or Seebeck coefficient. Those are of the holes alone, and count the undoped crystal's own among them.", "While one sign of carrier conducts, the coefficient depends on how the relaxation time changes with energy, and not on its length. The second set of values has scattering in proportion to the density of states, which in doped crystals missed measurements by more, nearly always falling short, and sometimes had the wrong sign.", "The highest power factor is sought among the dopings of 10¹⁷ to 10²¹ per cm³ that give the coefficient the carriers' own sign, and leave the Fermi level within 0.5 eV of the gap.", "Doping only moves the Fermi level in the static crystal's bands, which is crude at 10²¹ per cm³. Phonon drag and polarons are left out, and whether the crystal can be so doped or so heated isn't calculated.", "The remaining notes are on the crystal's structure and ground state.", "Er is calculated as trivalent, with its 4f electrons held in the core, so their moment and levels are left out. Its PAW file is pslibrary's, regenerated with an added f projector that was set by agreement with VASP.", "The ground state's values with spin–orbit coupling are our DFT code's without it, plus the changes that VASP finds in r²SCAN, since our DFT code can't add it with our PAW files that hold 4f electrons in the core."], "caution": "Some of these results are doubtful; see the notes after them.", "structure": {"cell": {"a": 6.268}, "sites": [["Er", "4a", 0, 0, 0], ["Ni", "4c", 0.25, 0.25, 0.25], ["Sb", "4b", 0.5, 0.5, 0.5]], "relaxed_in": "r²SCAN", "starting_structure": "a measured one from the Crystallography Open Database"}, "values": {"net_doping_per_cm3": [1e+18, 1e+19, 1e+20, 1e+21], "seebeck_coefficient_microvolt_per_K": {"300 K": [442, 248, 89, 23], "600 K": [214, 320, 154, 46], "900 K": [71, 174, 196, 69]}, "seebeck_coefficient_with_scattering_by_density_of_states_microvolt_per_K": {"300 K": [392, 203, 57, 4], "600 K": [346, 280, 108, 11], "900 K": [221, 240, 145, 20]}, "conductivity_over_relaxation_time_1e18_per_ohm_m_s": {"300 K": [0.11, 1.1, 10, 73], "600 K": [0.29, 1.1, 9.8, 72], "900 K": [1.7, 2.0, 9.4, 69]}, "undoped_seebeck_coefficient_microvolt_per_K": {"300 K": 228, "600 K": 101, "900 K": 56}, "undoped_seebeck_coefficient_with_scattering_by_density_of_states_microvolt_per_K": {"300 K": 624, "600 K": 322, "900 K": 216}, "undoped_conductivity_over_relaxation_time_1e18_per_ohm_m_s": {"300 K": 0.0017, "600 K": 0.26, "900 K": 1.7}, "undoped_carriers_of_each_sign_per_cm3": {"300 K": 1e+16, "600 K": 1.6e+18, "900 K": 1.1e+19}, "fermi_level_below_the_valence_band_top_eV": {"300 K": [-0.07, 0.0, 0.11, 0.44], "600 K": [-0.15, -0.07, 0.08, 0.43], "900 K": [-0.15, -0.12, 0.05, 0.42]}, "conductivity_mass_in_electron_masses": {"300 K": [0.25, 0.25, 0.27, 0.39], "600 K": [0.27, 0.27, 0.29, 0.39], "900 K": [0.29, 0.29, 0.31, 0.41]}, "seebeck_mass_in_electron_masses": {"300 K": [0.67, 0.67, 0.67, 0.75], "600 K": [0.67, 0.67, 0.68, 0.77], "900 K": [0.69, 0.69, 0.7, 0.78]}, "highest_power_factor_over_relaxation_time_1e10_W_per_m_K2_s": {"300 K": 9.0, "600 K": 23, "900 K": 41}, "doping_at_that_power_factor_per_cm3": {"300 K": 4e+19, "600 K": 1e+20, "900 K": 3e+20}, "seebeck_coefficient_at_that_power_factor_microvolt_per_K": {"300 K": 139, "600 K": 143, "900 K": 137}, "gap_of_these_bands_eV": 0.42}, "ground_state": {"method": "r²SCAN", "program": "our DFT code", "energy_above_hull_meV_per_atom": 0, "magnetic_order_without_4f_moments": "none"}, "notes_on_the_results": {"notes": ["The bands are r²SCAN's, corrected by a fit to HSE06's own levels at 58 k-points. Near the edges the fit misses a point that is left out of it by about 1 meV, on average.", "The bands have a gap of 0.42 eV, against a gap of 0.38 eV in r²SCAN. The 4f electrons of Er are held in the core. That leaves out their moments, which would scatter the carriers, and their levels, which may lie in the gap and trap them.", "Within 0.3 eV of their top, the valence bands have maxima at Γ (one valley, shared by 3 bands).", "These bands leave out spin–orbit coupling, which our DFT code can't give with the PAW files that we made to hold 4f in the core. It would change the coefficient wherever it splits or moves a band's edge, and may well split the holes', which several bands share. In VASP's r²SCAN, the bands have a gap of 0.37 eV with it, and a gap of 0.39 eV without.", "The undoped crystal's own electrons and holes change the coefficient by 10 μV/K or more up to 10¹⁹ per cm³ at 600 K and up to 10¹⁹ at 900 K, and the second set's often at heavier doping and lower temperature too. Those values hang on the gap, and on giving electrons and holes the same relaxation time.", "The remaining notes are on the crystal's structure and ground state.", "Without spin–orbit coupling, a narrow gap in r²SCAN of a compound of Sb, Te, Hg or Tl can be too wide as well as too narrow."]}, "run_times": {"this_property": ["Our DFT code, r²SCAN single point with band energies, 6 runs (3 atoms, 7×7×7 k-mesh): from 5 s (bands at 35 k-points) to 7 s (bands at 97 k-points) on 4 vCPUs (AMD EPYC), summing to 35 s.", "Gaussian-process model of a hybrid's correction to the bands, 3 runs: 1 to 2 s each on 4 vCPUs (AMD EPYC), summing to 4 s.", "Our DFT code, HSE06 single point with band energies, 2 runs (3 atoms, 5×5×5 k-mesh, light settings): 65 s (bands at 20 k-points) and 85 s (bands at 28 k-points) on 16 vCPUs (AMD EPYC).", "BoltzTraP2, band interpolation and Boltzmann transport (3 atoms, 4 bands, 187 irreducible k-points): 16 s on 4 vCPUs (AMD EPYC).", "BoltzTraP2, band interpolation and search for valleys (3 atoms, 4 bands, 187 irreducible k-points): 19 s on 4 vCPUs (AMD EPYC).", "Together these used 45 vCPU-minutes."]}}